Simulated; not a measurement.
{"title": "2 Bi (top layer) → Bi₂(g) + a dimer vacancy, at the two atoms of one dimer (bare Bi and bare Bi) on Ge(001)-2×1", "sort": "desorption of a group V dimer", "process": "epitaxy on Ge from the vapour, or its doping, pretreatment or contamination", "equation": "2 Bi (top layer) → Bi₂(g) + a dimer vacancy", "surface": "Ge(001)-2×1: rows of dimers, eight to a cell. It is clean. The site is the two atoms of one dimer (Bi and Bi), which are bare.", "series": [{"series": "desorption of a group V dimer, as the crystal changes (reaction: 2 Bi (top layer) → Bi₂(g) + a dimer vacancy; face: (001)-2×1; cover of the other sites: none; at the two atoms of one dimer (bare Bi and bare Bi))", "what_changes": "the crystal", "here": "Ge"}, {"series": "desorption of a group V dimer, as the top layers change (reaction: 2 Bi (top layer) → Bi₂(g) + a dimer vacancy; crystal: Ge; face: (001)-2×1; cover of the other sites: none; at the two atoms of one dimer (bare Bi and bare Bi))", "what_changes": "the top layers", "here": "the crystal's own"}, {"series": "desorption of a group V dimer, as the reaction changes (crystal: Ge; face: (001)-2×1; cover of the other sites: none; site: the two atoms of one dimer)", "what_changes": "the reaction", "here": "2 Bi (top layer) → Bi₂(g) + a dimer vacancy, at the two atoms of one dimer (bare Bi and bare Bi)"}], "method": {"slab": "The slab has 7 atomic layers, and was built at the bulk's r²SCAN+rVV10 lattice constants. Its lowest two layers are held, as is the underside's ending of H. The top's reconstruction and cover were chosen, and weren't tested against others. For this record DFT relaxed all but the 64 held atoms of the slab's 144 (Bi₂Ge₁₁₀H₃₂), in a periodic cell of 16.00 by 16.00 Å at 90° (2.56 nm²) that is 25 Å high.", "dft": "Plane-wave PAW DFT in our DFT code, with a cutoff of 510 eV (around which the plane waves fade out), the single k-point (0.25, 0.25), Gaussian smearing of 0.02 eV and a dipole correction. Each gas is one molecule in a box, at the same cutoff. Structures were converged on r²SCAN+rVV10's own forces, to 0.03 eV/Å unless a doubt says otherwise, by our optimiser, in which a learned potential only chooses the next point. Each energy is then a single point with a search for lower electronic states, magnetic ones included. The values in HSE06-D3(BJ), rev-vdW-DF2 and RPBE are such single points on r²SCAN+rVV10's structures, and not those methods' own minima or saddles. RPBE has no dispersion term, so can put a state that dispersion binds, as it does a large adsorbed molecule, far too high.", "search": "Paths were searched with the potential PET-MAD (PET-MAD-S 1.6, learned from r²SCAN without spin), with D3(BJ) added. From 1 choice of reacting atoms it relaxed 240 poses with the bonds half made, tried to climb from 1 of them to saddles, and drove the bonds from 78 other starts, and found 1 path. One of the lowest paths was then tried in DFT. A path, or another reaction altogether, may exist.", "zero_point_terms": "They are harmonic, from the vibrations of 16 atoms at and around the reacting bonds, with all the others held. Each is for r²SCAN+rVV10's own states, and needn't suit a method whose value is between others."}, "known_errors": ["This sort of step hasn't been checked against measurements. Where 17 of our saddles' energies from the gas were set against experiments, mostly for small molecules on silicon and metals, r²SCAN+rVV10 was off by 0.38 eV on average (70% of their mean size), and too low in 16. On the same structures the error was 0.30 eV (55%) in rev-vdW-DF2, 0.28 eV (51%) in RPBE.", "In 94 random steps of this kind, a second search with two to four times the tries found a path more than 0.1 eV lower, or one with no barrier, in 6, where barriers averaged 1.0 eV. Six slower ones hadn't ended, and neither search can find a mechanism that wasn't among its routes.", "On our structures, mostly of non-metals, VASP's single points repeated 133 of r²SCAN+rVV10's barriers to 0.008 eV on average (1% of their mean size), and 159 reaction energies to 0.012 eV (1%). A finer k-mesh moved such values by under 0.01 eV on average (under 1%), and by 0.17 eV at most.", "Energies are electronic ones, extrapolated to no smearing, with no zero-point, thermal or entropy terms and no spin–orbit coupling. They hold for this slab and coverage, and the slab's size wasn't varied for this case."], "reacting_bonds": {"where_the_product's_search_began": "the two atoms leave together", "bonds_to_break": ["Bi11–Ge23", "Bi11–Ge27", "Bi12–Ge28", "Bi12–Ge24"]}, "outcome": "No path for this step was found, so the barrier is unknown. One search ended thus: “What was to leave only moved into another bond.” The product is the lowest that a separate search with the potential found, relaxed by DFT.", "values": [{"quantity": "barrier", "definition": "No path was found.", "eV": null}, {"quantity": "reaction energy", "definition": "The energy of the products apart less that of the surface before the step. It's negative where the step releases energy. The surface after is the lowest of 3 relaxed forms.", "eV": {"r²SCAN+rVV10": 5.35, "HSE06-D3(BJ)": 5.94, "rev-vdW-DF2": 4.26, "RPBE": 3.26}, "agreement": "The slab's 3 methods with dispersion agree on the sign, and span 1.68 eV, or 31% of r²SCAN+rVV10's value. RPBE, without dispersion, has the same sign as r²SCAN+rVV10.", "zero_point_term_to_add_eV": {"r²SCAN+rVV10": -0.07}}], "notes": ["HSE06-D3(BJ)'s values are less sure, since the program warned of the surface after the step (gap may close).", "In rev-vdW-DF2 the atoms' moments differ much from r²SCAN+rVV10's in the leaving gas.", "In RPBE the atoms' moments differ much from r²SCAN+rVV10's in the leaving gas."], "states": {"about": "All of these are r²SCAN+rVV10's, unless a key names another method. An atom's number is its place in the cell, and a bonded neighbour is any atom within about 1.3 times the sum of the covalent radii, which at a saddle can be a mere contact. Energies count from the surface before the step, with any arriving gas far away. Bader's charges are left out where their basins were doubtful, and on a slab with covalent bonds between like atoms, where their signs can mislead. Löwdin's are on another scale, and are too positive by the electrons that their orbitals miss, as their mean shows. Atoms' moments are Hirshfeld's. A slab's gap and edges are those of the whole thin slab at its k-points, surface states and underside included, so they aren't the material's own. Those points omit Γ, so they can overstate even the slab's gap, and serve only to compare states. Where a molecule has no bound empty level, its LUMO is a state of its box. The dipole is the whole cell's, and is positive where its positive end is on top.", "in_order": [{"state": "the surface before the step", "is": "a minimum", "energy_eV": 0.0, "lengths_Å": {"Bi11–Ge23": 2.74, "Bi11–Ge27": 2.74, "Bi12–Ge28": 2.74, "Bi12–Ge24": 2.74}, "bonded_neighbours_Å": {"Bi11": "Ge23 2.74, Ge27 2.74, Bi12 3.09", "Bi12": "Ge28 2.74, Ge24 2.74, Bi11 3.09", "Ge23": "Ge7 2.44, Ge39 2.47, Ge38 2.48, Bi11 2.74", "Ge24": "Ge39 2.44, Ge40 2.48, Ge8 2.52, Bi12 2.74", "Ge27": "Ge15 2.44, Ge43 2.47, Ge42 2.48, Bi11 2.74", "Ge28": "Ge43 2.44, Ge44 2.48, Ge16 2.52, Bi12 2.74"}, "loewdin_charges_e": {"Bi11": 0.18, "Bi12": 0.15, "Ge23": -0.06, "Ge24": -0.02, "Ge27": -0.06, "Ge28": -0.02, "mean of all atoms": 0.03}, "gap_eV": {"r²SCAN+rVV10": 0.73, "HSE06-D3(BJ)": 1.08}, "band_edges_from_the_vacuum_eV": {"r²SCAN+rVV10": {"highest_filled": -5.05, "lowest_empty": -4.32}, "HSE06-D3(BJ)": {"highest_filled": -5.15, "lowest_empty": -4.07}}, "dipole_e_Å": 0.01}, {"state": "the surface after the step", "is": "a minimum", "bonded_neighbours_Å": {"Ge23": "Ge38 2.49, Ge39 2.51, Ge7 2.51, Ge27 3.01", "Ge24": "Ge39 2.48, Ge40 2.49, Ge8 2.66", "Ge27": "Ge42 2.49, Ge15 2.51, Ge43 2.51, Ge23 3.01", "Ge28": "Ge43 2.48, Ge44 2.49, Ge16 2.66"}, "loewdin_charges_e": {"Ge23": 0.0, "Ge24": 0.02, "Ge27": 0.0, "Ge28": 0.01, "mean of all atoms": 0.03}, "gap_eV": {"r²SCAN+rVV10": 0.38, "HSE06-D3(BJ)": 0.62}, "band_edges_from_the_vacuum_eV": {"r²SCAN+rVV10": {"highest_filled": -5.05, "lowest_empty": -4.67}, "HSE06-D3(BJ)": {"highest_filled": -5.12, "lowest_empty": -4.5}}, "dipole_e_Å": -0.13, "other_bonds_since_the_reactants": "Ge23–Ge27 formed"}, {"state": "the leaving gas", "is": "a molecule of Bi₂", "bonded_neighbours_Å": {"Bi11": "Bi12 2.66", "Bi12": "Bi11 2.66"}, "loewdin_charges_e": {"Bi11": 0.04, "Bi12": 0.04, "mean of all atoms": 0.04}, "moments_muB": {"molecule": 0.0, "Bi11": 0.87, "Bi12": -0.87}, "homo_lumo_gap_eV": {"r²SCAN+rVV10": 2.53, "HSE06-D3(BJ)": 2.71}}]}, "structures": {"about": "Positions in Å of the reacting groups and the atoms that hold them, with the vacuum along +z. The slab is periodic in its plane, so two bonded atoms may be printed a cell apart. The minima and saddles are r²SCAN+rVV10's.", "the surface before the step": "Ge7 9.05 3.93 14.91; Ge8 11.43 3.99 15.71; Bi11 8.53 8.00 15.89; Bi12 11.62 8.00 15.84; Ge15 9.05 12.07 14.91; Ge16 11.42 12.00 15.71; Ge23 8.11 6.01 14.06; Ge24 11.89 5.89 14.12; Ge27 8.10 9.99 14.06; Ge28 11.89 10.11 14.12; Ge38 5.99 5.99 12.77; Ge39 10.05 6.03 12.54; Ge40 13.99 5.99 12.80; Ge42 5.99 10.01 12.77; Ge43 10.04 9.97 12.53; Ge44 13.99 10.01 12.80", "the surface after the step": "Ge7 9.01 4.32 14.88; Ge8 11.38 4.36 15.67; Ge15 9.01 11.67 14.88; Ge16 11.39 11.63 15.69; Ge23 8.05 6.49 14.06; Ge24 11.93 6.47 14.13; Ge27 8.04 9.50 14.06; Ge28 11.92 9.54 14.14; Ge38 5.98 6.05 12.75; Ge39 10.03 6.13 12.57; Ge40 13.98 6.05 12.78; Ge42 5.97 9.95 12.75; Ge43 10.03 9.88 12.58; Ge44 13.97 9.94 12.78"}, "run_times": ["relaxations with the learned potential PET-MAD and D3(BJ) (144 atoms): 91 s on 8 vCPUs (AMD EPYC).", "r²SCAN+rVV10 relaxation in our DFT code, with the learned potential PET-MAD choosing the steps, 10 runs (142 to 144 atoms): 116 to 627 s each on 16 vCPUs (AMD EPYC, Intel Xeon).", "r²SCAN+rVV10 single point in our DFT code, with a search for lower electronic states, 11 runs (142 to 144 atoms): 239 to 3,765 s each on 16 vCPUs (AMD EPYC, Intel Xeon).", "search for the step's paths with the learned potential PET-MAD and D3(BJ), 2 runs (144 atoms): 5,046 to 9,756 s each on 16 vCPUs (AMD EPYC, Intel Xeon).", "search for the lowest product with the learned potential PET-MAD and D3(BJ) (144 atoms): 122 s on 16 vCPUs (AMD EPYC).", "r²SCAN+rVV10 relaxation of a molecule in our DFT code, with the learned potential PET-MAD choosing the steps, 2 runs (2 atoms): 24 to 55 s each on 8 vCPUs (AMD EPYC).", "r²SCAN+rVV10 single point of a molecule in our DFT code, with a search for lower electronic states, 2 runs (2 atoms): 110 to 210 s each on 8 vCPUs (AMD EPYC, Intel Xeon).", "rev-vdW-DF2 single point of a molecule in our DFT code, with a search for lower electronic states (2 atoms): 27 s on 8 vCPUs (AMD EPYC).", "RPBE single point of a molecule in our DFT code, with a search for lower electronic states (2 atoms): 19 s on 8 vCPUs (AMD EPYC).", "HSE06-D3(BJ) single point of a molecule in our DFT code, with a search for lower electronic states (2 atoms): 33 s on 8 vCPUs (AMD EPYC).", "rev-vdW-DF2 single point in our DFT code, with a search for lower electronic states, 4 runs (142 to 144 atoms): 132 to 230 s each on 16 vCPUs (AMD EPYC).", "RPBE single point in our DFT code, with a search for lower electronic states, 4 runs (142 to 144 atoms): 122 to 472 s each on 16 vCPUs (AMD EPYC, Intel Xeon).", "HSE06-D3(BJ) single point in our DFT code, with a search for lower electronic states, 2 runs (142 to 144 atoms): 30 to 31 s each on one H200.", "r²SCAN+rVV10 force constants by finite differences in our DFT code, 4 runs (142 to 144 atoms): 1,568 to 4,581 s each on 16 vCPUs (AMD EPYC, Intel Xeon).", "r²SCAN+rVV10 force constants by finite differences in our DFT code (2 atoms): 115 s on 8 vCPUs (AMD EPYC).", "r²SCAN+rVV10 search for saddles and their ends in our DFT code, with the learned potential PET-MAD choosing the steps (144 atoms): 20,013 s on 16 vCPUs (Intel Xeon).", "a run of our DFT code that needed more memory, 2 runs (142 to 144 atoms): 438 to 815 s each on 16 vCPUs (Intel Xeon).", "HSE06-D3(BJ) single point in our DFT code, with a search for lower electronic states, 2 runs (142 to 144 atoms): 2,231 to 2,649 s each on 32 vCPUs (Intel Xeon)."]}